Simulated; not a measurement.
{"title": "SiH₃Cl(g) → SiH₂Cl* + H*, at the two atoms of one dimer (bare Ge and bare Ge) on Si(001)-2×1", "sort": "dissociative adsorption", "process": "epitaxy on Si from the vapour, or its doping, pretreatment or contamination", "equation": "SiH₃Cl(g) → SiH₂Cl* + H*", "surface": "Si(001)-2×1: rows of dimers, eight to a cell. It is clean. The site is the two atoms of one dimer (Ge and Ge), which are bare. In the equation, * marks a group on the surface.", "molecules": ["chlorosilane"], "series": [{"series": "dissociative adsorption, as the reaction changes (crystal: Si; face: (001)-2×1; cover of the other sites: none; at the two atoms of one dimer (bare Ge and bare Ge))", "what_changes": "the reaction", "here": "SiH₃Cl(g) → SiH₂Cl* + H*"}, {"series": "dissociative adsorption, as the site's atoms change (reaction: SiH₃Cl(g) → SiH₂Cl* + H*; crystal: Si; face: (001)-2×1; cover of the other sites: none; site: the two atoms of one dimer)", "what_changes": "the site's atoms", "here": "at the two atoms of one dimer (bare Ge and bare Ge)"}, {"series": "dissociative adsorption, as the cover of the other sites changes (reaction: SiH₃Cl(g) → SiH₂Cl* + H*; crystal: Si; face: (001)-2×1; at the two atoms of one dimer (bare Ge and bare Ge))", "what_changes": "the cover of the other sites", "here": "none"}, {"series": "dissociative adsorption, as the site changes (reaction: SiH₃Cl(g) → SiH₂Cl* + H*; crystal: Si; face: (001)-2×1; cover of the other sites: none; site's atoms: Ge and Ge)", "what_changes": "the site", "here": "at the two atoms of one dimer (bare Ge and bare Ge)"}], "method": {"slab": "The slab has 7 atomic layers, and was built at the bulk's r²SCAN+rVV10 lattice constants. Its lowest two layers are held, as is the underside's ending of H. The top's reconstruction and cover were chosen, and weren't tested against others. For this record DFT relaxed all but the 64 held atoms of the slab's 144 (Ge₂Si₁₁₀H₃₂), in a periodic cell of 15.37 by 15.37 Å at 90° (2.36 nm²) that is 27.5 Å high.", "dft": "Plane-wave PAW DFT in our DFT code, with a cutoff of 510 eV (around which the plane waves fade out), the single k-point (0.25, 0.25), Gaussian smearing of 0.02 eV and a dipole correction. Each gas is one molecule in a box, at the same cutoff. Structures were converged on r²SCAN+rVV10's own forces, to 0.03 eV/Å unless a doubt says otherwise, by our optimiser, in which a learned potential only chooses the next point. Each energy is then a single point with a search for lower electronic states, magnetic ones included. The values in HSE06-D3(BJ), rev-vdW-DF2 and RPBE are such single points on r²SCAN+rVV10's structures, and not those methods' own minima or saddles. RPBE has no dispersion term, so can put a state that dispersion binds, as it does a large adsorbed molecule, far too high.", "search": "Paths were searched with the potential PET-MAD (PET-MAD-S 1.6, learned from r²SCAN without spin), with D3(BJ) added. From 2 choices of reacting atoms it relaxed 228 poses with the bonds half made, tried to climb from 33 of them to saddles, and drove the bonds from 36 other starts, and found 22 paths, repeats included. Some of those tries were on this slab with its other bare atoms of group IV capped by H, since the potential can let them catch the fragments. A saddle from there was only a first guess on the bare slab. 4 of the lowest paths were then tried in DFT. The record gives one that runs downhill from the gas if there is one, and otherwise the lowest, preferring those without side reactions. Each saddle has a negative curvature in DFT, and was followed down on both sides. A lower path, or another reaction altogether, may exist. Any barrier between the gas and the path's start wasn't searched for in DFT.", "zero_point_terms": "They are harmonic, from the vibrations of 11 atoms at and around the reacting bonds, with all the others held. Each is for r²SCAN+rVV10's own states, and needn't suit a method whose value is between others.", "warnings": "The optimiser's points go through the program's interface for dynamics, which can warn of a trajectory's energy whenever the search jumps to an unrelated structure. A real change of electronic state at a given structure shows against its single point, and is then listed as a doubt."}, "known_errors": ["This sort of step missed our check against measurements. Against 3 measured activation energies of hydrides' and HCl's sticking on Si(001) and Ge(001), with zero-point terms added and the lowest of our mechanisms for each, r²SCAN+rVV10 was off by 0.33 eV on average (98% of their mean size), and too low in each. On the same structures the error was 0.26 eV (77%) in HSE06-D3(BJ), 0.21 eV (62%) in rev-vdW-DF2, 0.19 eV (57%) in RPBE. An apparent activation energy of sticking is only a rough measure of the saddle's energy from the gas.", "In 94 random steps of this kind, a second search with two to four times the tries found a path more than 0.1 eV lower, or one with no barrier, in 6, where barriers averaged 1.0 eV. Six slower ones hadn't ended, and neither search can find a mechanism that wasn't among its routes.", "On our structures, mostly of non-metals, VASP's single points repeated 133 of r²SCAN+rVV10's barriers to 0.008 eV on average (1% of their mean size), and 159 reaction energies to 0.012 eV (1%). A finer k-mesh moved such values by under 0.01 eV on average (under 1%), and by 0.17 eV at most.", "Energies are electronic ones, extrapolated to no smearing, with no zero-point, thermal or entropy terms and no spin–orbit coupling. They hold for this slab and coverage, and the slab's size wasn't varied for this case."], "reacting_bonds": {"site_and_mechanism": "SiH₂Cl goes to a surface Ge atom and H to the other", "bonds_to_form": ["Si145–Ge12", "H147–Ge11"], "bonds_to_break": ["Si145–H147"]}, "outcome": "One saddle was found on the path.", "values": [{"quantity": "barrier", "definition": "The energy of the saddle less that of the adsorbed complex. The path itself starts 0.05 eV above the latter, and no barrier between those two was calculated.", "eV": {"r²SCAN+rVV10": 0.48, "HSE06-D3(BJ)": 0.55, "rev-vdW-DF2": 0.62, "RPBE": 0.57}, "agreement": "The slab's 3 methods with dispersion span 0.14 eV, or 29% of r²SCAN+rVV10's value.", "zero_point_term_to_add_eV": {"r²SCAN+rVV10": -0.05}}, {"quantity": "saddle's energy from the gas", "definition": "The energy of the saddle less that of the reactants apart. It's negative where the saddle lies below the gas's level.", "eV": {"r²SCAN+rVV10": 0.02, "HSE06-D3(BJ)": -0.01, "rev-vdW-DF2": 0.19, "RPBE": 0.63}, "agreement": "The slab's 3 methods with dispersion lie on both sides of zero, and span 0.20 eV.", "zero_point_term_to_add_eV": {"r²SCAN+rVV10": -0.02}}, {"quantity": "reverse barrier", "definition": "The energy of the saddle less that of the path's end.", "eV": {"r²SCAN+rVV10": 1.74, "HSE06-D3(BJ)": 1.82, "rev-vdW-DF2": 1.61, "RPBE": 1.52}, "agreement": "The slab's 3 methods with dispersion span 0.21 eV, or 12% of r²SCAN+rVV10's value.", "zero_point_term_to_add_eV": {"r²SCAN+rVV10": -0.05}}, {"quantity": "largest rise", "definition": "Each method's own largest rise from one state to a later one, between the reactants and the products, among the states that it calculated. In r²SCAN+rVV10 it's from the adsorbed complex to the saddle.", "eV": {"r²SCAN+rVV10": 0.48, "HSE06-D3(BJ)": 0.55, "rev-vdW-DF2": 0.62, "RPBE": 0.63}, "agreement": "The slab's 3 methods with dispersion span 0.14 eV, or 29% of r²SCAN+rVV10's value.", "zero_point_term_to_add_eV": {"r²SCAN+rVV10": -0.05}}, {"quantity": "adsorption energy", "definition": "The energy of the adsorbed complex less that of the reactants apart. It's negative where the gas binds, before it reacts. Only places near the reacting sites were searched.", "eV": {"r²SCAN+rVV10": -0.46, "HSE06-D3(BJ)": -0.56, "rev-vdW-DF2": -0.43, "RPBE": 0.06}, "agreement": "The slab's 3 methods with dispersion agree on the sign, and span 0.13 eV, or 28% of r²SCAN+rVV10's value. RPBE, without dispersion, has the opposite sign to r²SCAN+rVV10.", "zero_point_term_to_add_eV": {"r²SCAN+rVV10": 0.02}}, {"quantity": "reaction energy", "definition": "The energy of the path's end less that of the reactants apart. It's negative where the step releases energy. The product is the minimum in which this path ends, and may not be the lowest.", "eV": {"r²SCAN+rVV10": -1.72, "HSE06-D3(BJ)": -1.83, "rev-vdW-DF2": -1.41, "RPBE": -0.89}, "agreement": "The slab's 3 methods with dispersion agree on the sign, and span 0.42 eV, or 24% of r²SCAN+rVV10's value. RPBE, without dispersion, has the same sign as r²SCAN+rVV10.", "zero_point_term_to_add_eV": {"r²SCAN+rVV10": 0.02}}], "rate_constants": {"about": "log₁₀ of rates in s⁻¹ over one saddle at one site, by harmonic transition-state theory. Each takes its method's energies, and r²SCAN+rVV10's quantum vibrations of the atoms that the zero-point terms cover, with those under 50 cm⁻¹ raised to that. The spread is that of the methods with dispersion. It isn't the whole error, since tunnelling, other paths, anharmonic motion and the other atoms' entropy are left out. None is given where a barrier is too low for the theory, or from a molecule that the method binds by under 3kT. They haven't been checked against measurements, and aren't rates of growth or etching.", "tables": [{"of": "From the gas over the saddle. It's for a free site and an ideal gas at 1 Torr, and holds while adsorbed molecules mostly desorb again. None is given where they would mostly fill the site.", "rates": [{"celsius": 400, "log10_per_second": {"r²SCAN+rVV10": 1.3, "HSE06-D3(BJ)": 1.6, "rev-vdW-DF2": 0.0, "RPBE": -3.2}, "spread_in_decades": 1.6}, {"celsius": 600, "log10_per_second": {"r²SCAN+rVV10": 1.5, "HSE06-D3(BJ)": 1.7, "rev-vdW-DF2": 0.5, "RPBE": -2.0}, "spread_in_decades": 1.2}, {"celsius": 800, "log10_per_second": {"r²SCAN+rVV10": 1.7, "HSE06-D3(BJ)": 1.8, "rev-vdW-DF2": 0.8, "RPBE": -1.2}, "spread_in_decades": 1.0}, {"celsius": 1000, "log10_per_second": {"r²SCAN+rVV10": 1.8, "HSE06-D3(BJ)": 1.9, "rev-vdW-DF2": 1.1, "RPBE": -0.6}, "spread_in_decades": 0.8}]}, {"of": "From the adsorbed complex over the saddle. The molecule can desorb instead, so this doesn't rank gases by how readily they react.", "rates": [{"celsius": 400, "log10_per_second": {"r²SCAN+rVV10": 8.4, "HSE06-D3(BJ)": 7.9, "rev-vdW-DF2": 7.3, "RPBE": null}, "spread_in_decades": 1.1}, {"celsius": 600, "log10_per_second": {"r²SCAN+rVV10": 9.1, "HSE06-D3(BJ)": 8.7, "rev-vdW-DF2": 8.3, "RPBE": null}, "spread_in_decades": 0.8}, {"celsius": 800, "log10_per_second": {"r²SCAN+rVV10": 9.6, "HSE06-D3(BJ)": 9.2, "rev-vdW-DF2": 8.9, "RPBE": null}, "spread_in_decades": 0.7}, {"celsius": 1000, "log10_per_second": {"r²SCAN+rVV10": 9.9, "HSE06-D3(BJ)": 9.6, "rev-vdW-DF2": 9.3, "RPBE": null}, "spread_in_decades": 0.6}]}, {"of": "Backwards from the path's end over the saddle.", "rates": [{"celsius": 400, "log10_per_second": {"r²SCAN+rVV10": 0.1, "HSE06-D3(BJ)": -0.5, "rev-vdW-DF2": 1.1, "RPBE": 1.8}, "spread_in_decades": 1.6}, {"celsius": 600, "log10_per_second": {"r²SCAN+rVV10": 3.1, "HSE06-D3(BJ)": 2.6, "rev-vdW-DF2": 3.8, "RPBE": 4.3}, "spread_in_decades": 1.2}, {"celsius": 800, "log10_per_second": {"r²SCAN+rVV10": 4.9, "HSE06-D3(BJ)": 4.5, "rev-vdW-DF2": 5.5, "RPBE": 5.9}, "spread_in_decades": 1.0}, {"celsius": 1000, "log10_per_second": {"r²SCAN+rVV10": 6.2, "HSE06-D3(BJ)": 5.8, "rev-vdW-DF2": 6.7, "RPBE": 7.0}, "spread_in_decades": 0.9}]}]}, "notes": ["HSE06-D3(BJ)'s values are less sure, since the program warned of the surface before the step, the saddle, the path's end and the adsorbed complex (dispersion reference change)."], "states": {"about": "All of these are r²SCAN+rVV10's, unless a key names another method. An atom's number is its place in the cell, and a bonded neighbour is any atom within about 1.3 times the sum of the covalent radii, which at a saddle can be a mere contact. Energies count from the surface before the step, with any arriving gas far away. An imaginary wavenumber is from DFT's curvature along a direction that the optimiser's model gave, so its size is a lower limit. Stiff vibrations are the harmonic ones above 1300 cm⁻¹, of the atoms around the reacting bonds alone. Bader's charges are left out where their basins were doubtful, and on a slab with covalent bonds between like atoms, where their signs can mislead. Löwdin's are on another scale, and are too positive by the electrons that their orbitals miss, as their mean shows. A slab's gap and edges are those of the whole thin slab at its k-points, surface states and underside included, so they aren't the material's own. Those points omit Γ, so they can overstate even the slab's gap, and serve only to compare states. Where a molecule has no bound empty level, its LUMO is a state of its box. The dipole is the whole cell's, and is positive where its positive end is on top.", "in_order": [{"state": "the surface before the step", "is": "a minimum", "bonded_neighbours_Å": {"Ge11": "Si23 2.38, Si27 2.38, Ge12 2.52", "Ge12": "Si28 2.47, Si24 2.47, Ge11 2.52"}, "loewdin_charges_e": {"Ge11": 0.19, "Ge12": -0.13, "mean of all atoms": 0.04}, "gap_eV": {"r²SCAN+rVV10": 0.61, "HSE06-D3(BJ)": 0.98}, "band_edges_from_the_vacuum_eV": {"r²SCAN+rVV10": {"highest_filled": -5.32, "lowest_empty": -4.72}, "HSE06-D3(BJ)": {"highest_filled": -5.48, "lowest_empty": -4.5}}, "dipole_e_Å": -0.29}, {"state": "the arriving gas", "is": "a molecule of SiH₃Cl", "lengths_Å": {"Si145–H147": 1.48}, "stiff_vibrations_per_cm": [2246, 2255, 2256], "bonded_neighbours_Å": {"Si145": "H148 1.48, H147 1.48, H149 1.48, Cl146 2.05", "H147": "Si145 1.48"}, "loewdin_charges_e": {"Si145": 0.8, "H147": -0.08, "mean of all atoms": 0.06}, "homo_lumo_gap_eV": {"r²SCAN+rVV10": 7.31, "HSE06-D3(BJ)": 7.88}}, {"state": "the adsorbed complex", "is": "a minimum off the path, the lowest that was found with the gas whole, which may lie at another site", "energy_eV": -0.46, "lengths_Å": {"Si145–H147": 1.47, "Cl146–Ge11": 2.72, "Si145–Ge11": 3.88}, "stiff_vibrations_per_cm": [2254, 2276, 2287], "bonded_neighbours_Å": {"Ge11": "Si23 2.39, Si27 2.39, Ge12 2.54, Cl146 2.72", "Si145": "H147 1.47, H149 1.47, H148 1.48, Cl146 2.10", "Cl146": "Si145 2.10, Ge11 2.72", "H147": "Si145 1.47"}, "loewdin_charges_e": {"Ge11": 0.18, "Si145": 0.78, "Cl146": -0.15, "H147": -0.07, "mean of all atoms": 0.04}, "gap_eV": {"r²SCAN+rVV10": 0.63, "HSE06-D3(BJ)": 1.01}, "dipole_e_Å": 0.17, "other_bonds_since_the_reactants": "Ge11–Cl146 formed"}, {"state": "the path's start", "is": "a minimum", "energy_eV": -0.41, "lengths_Å": {"Si145–Ge12": 3.64, "H147–Ge11": 1.93, "Si145–H147": 1.54}}, {"state": "the saddle", "is": "a saddle", "energy_eV": 0.02, "lengths_Å": {"Si145–Ge12": 2.62, "H147–Ge11": 1.65, "Si145–H147": 1.8}, "angles_deg": {"H147–Si145–Ge12": 81, "Si145–H147–Ge11": 119}, "imaginary_wavenumber_per_cm": 158, "stiff_vibrations_per_cm": [1617, 2193, 2249], "bonded_neighbours_Å": {"Ge11": "H147 1.65, Si23 2.39, Si27 2.40, Si145 2.98, Ge12 2.50", "Ge12": "Si24 2.41, Si28 2.41, Si145 2.62, Ge11 2.50", "Si145": "H148 1.48, H149 1.48, H147 1.80, Cl146 2.11, Ge12 2.62, Ge11 2.98", "H147": "Ge11 1.65, Si145 1.80"}, "loewdin_charges_e": {"Ge11": 0.11, "Ge12": -0.17, "Si145": 0.75, "H147": -0.04, "mean of all atoms": 0.04}, "gap_eV": {"r²SCAN+rVV10": 0.64, "HSE06-D3(BJ)": 1.02}, "dipole_e_Å": -0.44}, {"state": "the path's end", "is": "a minimum", "energy_eV": -1.72, "lengths_Å": {"Si145–Ge12": 2.37, "H147–Ge11": 1.54, "Si145–H147": 4.2}, "stiff_vibrations_per_cm": [2065, 2196, 2232], "bonded_neighbours_Å": {"Ge11": "H147 1.54, Si23 2.40, Si27 2.40, Ge12 2.49", "Ge12": "Si145 2.37, Si24 2.40, Si28 2.40, Ge11 2.49", "Si145": "H148 1.48, H149 1.49, Cl146 2.07, Ge12 2.37", "H147": "Ge11 1.54"}, "loewdin_charges_e": {"Ge11": 0.07, "Ge12": -0.08, "Si145": 0.67, "H147": -0.01, "mean of all atoms": 0.04}, "gap_eV": {"r²SCAN+rVV10": 0.65, "HSE06-D3(BJ)": 1.03}, "dipole_e_Å": -0.25}]}, "structures": {"about": "Positions in Å of the reacting groups and the atoms that hold them, with the vacuum along +z. The slab is periodic in its plane, so two bonded atoms may be printed a cell apart. The minima and saddles are r²SCAN+rVV10's.", "the path's start": "Ge11 8.57 7.69 14.70; Ge12 11.01 7.69 15.43; Si23 7.79 5.62 13.77; Si24 11.43 5.87 13.81; Si27 7.79 9.75 13.77; Si28 11.43 9.51 13.81; Si145 8.23 7.68 17.79; Cl146 6.61 7.67 19.02; H147 7.62 7.69 16.38; H148 9.00 8.93 17.96; H149 9.02 6.45 17.94", "the saddle": "Ge11 8.43 7.69 14.76; Ge12 10.90 7.68 15.18; Si23 7.79 5.61 13.77; Si24 11.44 5.80 13.77; Si27 7.79 9.78 13.77; Si28 11.43 9.58 13.78; Si145 9.65 7.48 17.47; Cl146 8.05 7.03 18.76; H147 8.22 7.68 16.40; H148 10.08 8.82 17.92; H149 10.50 6.31 17.78", "the path's end": "Ge11 8.29 7.68 15.02; Ge12 10.79 7.67 15.03; Si23 7.80 5.67 13.79; Si24 11.41 5.78 13.70; Si27 7.81 9.69 13.81; Si28 11.43 9.59 13.75; Si145 11.96 7.35 17.07; Cl146 11.85 5.34 17.53; H147 7.81 7.67 16.47; H148 11.40 8.10 18.22; H149 13.39 7.69 16.90"}, "run_times": ["relaxations with the learned potential PET-MAD and D3(BJ) (144 atoms): 112 s on 8 vCPUs (AMD EPYC).", "r²SCAN+rVV10 relaxation in our DFT code, with the learned potential PET-MAD choosing the steps, 6 runs (144 to 149 atoms): 55 to 265 s each on 16 vCPUs (AMD EPYC).", "r²SCAN+rVV10 single point in our DFT code, with a search for lower electronic states, 9 runs (144 to 149 atoms): 121 to 307 s each on 16 vCPUs (AMD EPYC, Intel Xeon).", "search for the step's paths with the learned potential PET-MAD and D3(BJ), 2 runs (149 to 163 atoms): 1,984 to 9,840 s each on 16 vCPUs (AMD EPYC, Intel Xeon).", "r²SCAN+rVV10 relaxation of a molecule in our DFT code, with the learned potential PET-MAD choosing the steps (5 atoms): 15 s on 8 vCPUs (AMD EPYC).", "r²SCAN+rVV10 single point of a molecule in our DFT code, with a search for lower electronic states (5 atoms): 17 s on 8 vCPUs (AMD EPYC).", "r²SCAN+rVV10 search for saddles and their ends in our DFT code, with the learned potential PET-MAD choosing the steps (149 atoms): 2,201 s on 16 vCPUs (AMD EPYC).", "rev-vdW-DF2 single point of a molecule in our DFT code, with a search for lower electronic states (5 atoms): 19 s on 8 vCPUs (AMD EPYC).", "RPBE single point of a molecule in our DFT code, with a search for lower electronic states (5 atoms): 10 s on 8 vCPUs (AMD EPYC).", "HSE06-D3(BJ) single point of a molecule in our DFT code, with a search for lower electronic states (5 atoms): 18 s on 8 vCPUs (AMD EPYC).", "rev-vdW-DF2 single point in our DFT code, with a search for lower electronic states (144 atoms): 60 s on 16 vCPUs (AMD EPYC).", "RPBE single point in our DFT code, with a search for lower electronic states (144 atoms): 62 s on 16 vCPUs (AMD EPYC).", "HSE06-D3(BJ) single point in our DFT code, with a search for lower electronic states (144 atoms): 25 s on one H200.", "rev-vdW-DF2 single points on 3 structures in our DFT code, with a search for lower electronic states (149 atoms): 286 s on 16 vCPUs (AMD EPYC).", "RPBE single points on 3 structures in our DFT code, with a search for lower electronic states (149 atoms): 294 s on 16 vCPUs (AMD EPYC).", "HSE06-D3(BJ) single points on 3 structures in our DFT code, with a search for lower electronic states (149 atoms): 57 s on one H200.", "r²SCAN+rVV10 force constants by finite differences in our DFT code, 4 runs (144 to 149 atoms): 476 to 1,299 s each on 16 vCPUs (AMD EPYC).", "r²SCAN+rVV10 force constants by finite differences in our DFT code (5 atoms): 81 s on 8 vCPUs (AMD EPYC)."]}